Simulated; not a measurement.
{"film": "amorphous In–Ga–Zn oxide (In:Ga:Zn = 1:1:4)", "defect": "one Cl in place of an O", "series": "Cl atoms in place of O in amorphous In–Ga–Zn oxide (In:Ga:Zn = 1:1:4), from site to site", "method": "Plane-wave PAW DFT in our DFT code, at the one k-point (¼, ¼, ¼) and at the film's own fixed lattice. r²SCAN found the structures, with the middle of a smooth cutoff at 330 eV in the searches and then at 540 eV. HSE06, DD-PBE0 and HISS are single points at those structures, at 510 eV. DD-PBE0 has 1/ε∞ = 0.272 of exact exchange, by the film's calculated ε∞, and HISS is a double range-separated hybrid. An even number of electrons was relaxed without spin, and then tested for a lower magnetic state in r²SCAN, but not in the hybrids. \"HSE06, relaxed\" is no single point, but has each structure converged again in HSE06. At each charge DFT relaxed starting structures about the site. Where a first round of those gave a form of the wanted sort, with an even number of electrons, a learned potential proposed more. The lowest form of that sort was taken, which needn't be the lowest in the cell. Where hops were searched, it then settled, step by step, into any lower minimum that it reaches with its charge kept, either over less than 0.2 eV or, if that minimum is no hop away, by a way no higher than its lowest hop. The film wasn't annealed about it. At +1 it's the ion Cl⁻ at the chosen O's site, or within 2.5 Å of it. At −1, r²SCAN searched for a form that traps two further electrons on metals, of which one lies within 4.2 Å of that site or of the ion. Where there is none, or the level (+1/−1) lies over the conduction edge, it's a shallow donor as far as this search shows, and any such trap is at most metastable. Its starts had the ion at or beside its site, so that form and level are for an ion that has had no time to diffuse away. Parting into a neutral vacancy and a distant ion is often lower, and is estimated apart, where both were calculated. That adds the vacancy's formation energy to that of the added ion that is its cell's lowest in r²SCAN, with no interaction or barrier. Charge 0 wasn't searched, since all three traps of one electron that we tested gave it to the band in a larger cell. A formation energy has the Fermi level at the same method's conduction edge, counts Cl from ½Cl₂ and O from ½O₂ at rest, and has Kumagai and Oba's correction for a charge's images. A level (q/q′) is the Fermi level at which those charges' lowest forms tie. Unless they say otherwise, levels are counted from the same method's conduction edge in the perfect cell, with its atoms at rest, so a positive one is in the band. The valence edge is that cell's highest filled level, and a level under it means that the holes would rather be in the band. Two charges' forms may lie at different places, and what is calculated from both then includes the energy of that move. The edges are from a 2×2×2 mesh through Γ. Electrons that spread over more than a quarter of the atoms are the band's, and give no value. Atoms' charges and spins, lengths and harmonic wavenumbers are r²SCAN's, the last with all but the defect's own atoms held. A free energy adds the ideal gases, those atoms' modes and an O₂'s spin states, less the chosen O's three modes for each O of the film that those atoms include or replace, and no other change in the film's vibrations or edges. To see whether the glass itself had relaxed, each of r²SCAN's forms was undone and relaxed, which can miss a gain. A form one hop away wasn't, and may include one. It's the end of a hop that was recorded, and others may end lower. In, Ga and Zn count as bonded to O, F or N within 2.65, 2.35 and 2.5 Å, and to Cl within 0.35 more. Two anions are bonded within 2.1 Å, or 2.3 with Cl. A metal's count of O leaves out an added O₂. Its bond to O is broken or made if it passes that length by 0.15 Å on both sides. Coordinates are in Å from the middle of the defect's anions, or from the O that has most of a lone hole, as are a form's distances to the chosen site and to other forms. The film's change leaves out any atom that is added or taken out, with its bonds.", "film's_making": "The film is modelled by 6 cubic, periodic and stoichiometric cells of 156 atoms, with no surface and no hydrogen of their own. A learned potential cooled each from a melt, at 10 K/ps from 1,900 to 700 K, at no pressure. 2 more of this film's cells were dropped for beginning to crystallise. r²SCAN relaxed the cells to zero pressure, though a cube keeps a shear stress of about 1 GPa, and aged them: it put a vacancy (neutral, and +2) or a proton at each O, or a hydride beside each metal atom, relaxed, undid that and relaxed again, and kept any form that was over 0.04 eV lower with no O–O or metal–metal bond. A wider search can still find lower ones. A sputtered or ALD film isn't made so, and its structure may differ.", "known_errors": "At 30 sites of ten such defects in three compositions, r²SCAN's search was repeated with up to twice the starts and other random shakes. Of their 55 forms, 51 kept their energy within 0.05 eV. The other four differed by 0.3 to 0.5 eV (20 to 35% of r²SCAN's mean gap), two each way, so a search can miss a lower form. The two that fell were among the five traps beside F or Cl, so the level (+1/−1) may well be too high, there by 0.15 eV. In cells four times as large, relaxed again in r²SCAN at the lower cutoff and with no new search, 55 formation energies moved by 0.13 eV, and 39 levels by 0.12 (root mean squares; both about 9% of that gap). Those of charged added O, of two holes and of two trapped electrons moved by up to 0.5. At the same structures, 16 r²SCAN levels differed in VASP by 0.04 eV, and 47 formation energies by 0.08 (root mean squares; 3 and 6% of that gap). At 15 sites this defect's formation energy at +1 was higher there, by 0.13 eV (9%) on average, for a reason that we haven't traced. From each method's conduction edge, 27 two-electron levels of added O, and of N, F or Cl in an O's place, lay on average 0.60 eV higher in r²SCAN than in the RPA with G₀W₀'s edge, and 0.42 higher in HSE06 (20 and 14% of G₀W₀'s gap). DD-PBE0's and HISS's differed from the RPA's by 2 and 4% of it (root mean squares).", "lab_check": "No energy or level of this defect in an amorphous film was compared with a measurement, so those and their trends with composition are unchecked. In crystals, the enthalpies of making ZnCl₂, GaCl₃ and InCl₃ from their metals' oxides and Cl₂, with O₂ given off, were compared with measured ones, at 298 K and with r²SCAN's harmonic modes. HSE06's were 0.06 eV off for each Cl (a root mean square; 25% of these small enthalpies), within our bar of 0.2 eV, r²SCAN's 28%, DD-PBE0's 24% and HISS's 9%. HSE06's changes between metals were off by 12% of the measured changes, within our bar of 50%. None has dispersion, which would lower these open crystals, so errors may cancel there. HSE06's gap of amorphous InGaZnO₄ is 21% under measured ones, and DD-PBE0's and HISS's are 8 to 9% over.", "cell": {"atoms": "In12 Ga12 Zn48 O84", "side_Å": 12.43, "film's_density_g/cm³": 5.7}, "site": "cell 2, site 110 (Zn4), an O that was chosen at random, apart from its cell's others", "that_O_in_the_perfect_film": {"its_metals_(and_how_many_O_each_has)": "Zn at 1.94 Å (4 O), Zn at 1.99 Å (4 O), Zn at 2.01 Å (4 O), Zn at 2.02 Å (4 O)", "Bader_charge_e": -1.28, "electron's_potential_energy_over_the_mean_at_O_eV": -0.15, "atoms_within_3.5_Å_of_it_xyz": "O 0.00 0.00 0.00; Zn -1.61 0.91 -0.59; Zn 1.94 0.47 0.02; Zn 0.18 -1.94 -0.51; Zn -0.02 -0.38 1.98; O 0.61 -2.25 1.49; O -1.85 -1.13 2.21; O -1.14 2.09 -2.13; O 2.26 2.08 -1.03; O 2.55 0.97 1.78; O -1.51 -2.95 -0.45; O -3.37 -0.03 -0.30"}, "cell's_gap_eV": {"r²SCAN": 1.26, "HSE06": 2.4, "DD-PBE0": 3.3, "HISS": 3.3, "HSE06, relaxed": 2.43}, "calculated_static_permittivity_in_the_correction": 12.2, "charges": [{"charge": "+1", "starting_structures": "26", "it_is": "a chloride ion", "its_anions": [{"atom": "Cl", "its_metals_(and_how_many_O_each_has)": "Zn at 2.36 Å (4 O), Zn at 2.44 Å (3 O), Zn at 2.62 Å (4 O), Zn at 2.62 Å (3 O)", "Bader_charge_e": -0.67}], "from_the_chosen_site_Å": 0.4, "film's_change": {"furthest_move": "Zn by 1.09 Å", "move_over_0.5_Å": "6 Zn and 7 O", "bonds_broken": "2 In–O and 2 Zn–O", "bonds_made": "1 In–O and 8 Zn–O"}, "atoms_within_3.5_Å_xyz": "Cl 0.00 0.00 0.00; Zn -2.03 1.02 -0.64; Zn 2.32 0.67 0.40; Zn 0.35 -0.50 2.55; Zn 0.57 -2.56 0.02; O 0.64 -2.35 1.94; O -1.03 2.43 -1.88; O 2.23 0.62 2.28; O -1.67 -0.94 2.69; O -1.28 -3.04 -0.07; O 2.38 2.27 -0.60; O -2.63 -0.20 -2.23", "its_own_atoms'_wavenumbers_cm⁻¹": [242, 180, 104], "formation_energy_eV": {"r²SCAN": 0.49, "HSE06": 0.81, "DD-PBE0": 1.15, "HISS": 1.14, "HSE06, relaxed": 0.83}, "of_which_the_images'_correction_in_r²SCAN_eV": 0.1, "to_add_for_a_free_energy_eV": {"against": "1 bar of Cl₂ and 0.2 bar of O₂"}}, {"charge": "−1", "starting_structures": "43, of which 28 shared their charge with a band, or had no bond to hold it", "it_is": "a chloride ion, with two electrons trapped near it", "its_anions": [{"atom": "Cl", "its_metals_(and_how_many_O_each_has)": "Zn at 2.39 Å (3 O), Zn at 2.52 Å (3 O), Zn at 2.52 Å (4 O)", "Bader_charge_e": -0.69}], "trapped_electrons": {"of_the_highest_filled_level": "In with 3 O has 27% (and gains 0.83 e), Zn with 4 O has 7% (and gains 0.09 e)", "closest_of_those_metals": "In–Zn at 2.91 Å, against 4.18 in the perfect film"}, "from_the_chosen_site_Å": 0.99, "film's_change": {"furthest_move": "In by 1.39 Å", "move_over_0.5_Å": "1 In, 8 Zn and 7 O", "bonds_broken": "4 In–O and 3 Zn–O", "bonds_made": "9 Zn–O"}, "atoms_within_3.5_Å_xyz": "Cl 0.00 0.00 0.00; Zn 2.06 0.79 0.92; Zn 0.45 -2.40 0.61; Zn -2.21 1.21 -0.02; Zn 0.07 -0.09 3.08; O -1.25 2.60 -1.16; O 0.45 -1.98 2.50; O -1.40 -2.86 0.55; O 2.23 2.41 -0.08; O -0.48 -1.28 -2.99; O -2.85 0.04 -1.68; O 3.32 -0.17 -0.22; O 1.46 -2.91 -0.90; Zn 0.62 0.20 -3.39", "its_own_atoms'_wavenumbers_cm⁻¹": [209, 199, 110], "trapped_electrons'_Kohn–Sham_level_from_the_conduction_edge_eV": {"r²SCAN": 0.15, "HSE06": -0.32, "DD-PBE0": -1.08, "HISS": -0.65, "HSE06, relaxed": -0.68}, "formation_energy_eV": {"r²SCAN": 2.7, "HSE06": 2.57, "DD-PBE0": 2.2, "HISS": 2.49, "HSE06, relaxed": 2.49}, "of_which_the_images'_correction_in_r²SCAN_eV": 0.09, "to_add_for_a_free_energy_eV": {"against": "1 bar of Cl₂ and 0.2 bar of O₂"}}], "between_the_charges'_forms_in_r²SCAN_Å": {"+1 and −1": 0.6}, "levels_from_the_conduction_edge_eV": {"(+1/−1)": {"r²SCAN": 1.1, "HSE06": 0.88, "DD-PBE0": 0.53, "HISS": 0.68, "HSE06, relaxed": 0.83}}, "stablest_of_these_charges_at_the_conduction_edge,_before_any_hop": {"r²SCAN": "+1", "HSE06": "+1", "DD-PBE0": "+1", "HISS": "+1", "HSE06, relaxed": "+1"}, "those_methods_agree_on_it": true, "notes": ["At charge −1, in r²SCAN, the highest filled level lies over the conduction edge or within 0.3 eV of it, so in a larger cell the band may take its electrons.", "In r²SCAN, HSE06, DD-PBE0, HISS and relaxed HSE06 it's a shallow donor here, unless the ion can leave its site behind, and this form at −1 is at most metastable."], "note_on_the_runs": "A run of rough relaxations has up to four, with the time of all and the steps of the longest.", "run_times": ["rough r²SCAN relaxations of a search, in our DFT code, 35 runs (156 atoms): 70 to 2,433 s each on 4 vCPUs (AMD EPYC, Intel Xeon).", "relaxations with a learned potential, and not DFT (156 atoms): 6 s on one shared H100.", "r²SCAN relaxation and single point, in our DFT code, 5 runs (156 atoms): 186 to 393 s each on 8 vCPUs (AMD EPYC, Intel Xeon).", "single points in HSE06, DD-PBE0, HISS, with the search for lower states, in our DFT code, 2 runs (156 atoms): 40 to 43 s each on one H100.", "HSE06 relaxation and single point, in our DFT code, 2 runs (156 atoms): 27 to 30 s each on one H100.", "r²SCAN force constants by finite differences, in our DFT code, 3 runs (156 atoms): 156 to 632 s each on 8 vCPUs (AMD EPYC, Intel Xeon).", "the molecule Cl₂ in each method, with its modes, in our DFT code (2 atoms): 453 s on 8 vCPUs (Intel Xeon).", "the molecule O₂ in each method, in our DFT code (2 atoms): 50 s on one H200.", "rough r²SCAN relaxations of a search, in our DFT code (156 atoms): 28 s on 8 vCPUs (AMD EPYC).", "single points in HSE06, DD-PBE0, HISS, with the search for lower states, in our DFT code (156 atoms): 35 s on one H200.", "HSE06 relaxation and single point, in our DFT code (156 atoms): 18 s on one H200.", "single points in r²SCAN, HSE06, DD-PBE0, HISS, with the search for lower states, in our DFT code (156 atoms): 108 s on one H200.", "single points in HSE06, with the search for lower states, in our DFT code (156 atoms): 43 s on one H200."]}